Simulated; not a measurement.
{"formula": "ScV2O6", "space_group": "Cm", "property": "refractive index and optical absorption", "method": {"name": "r²SCAN+U by independent particles, moved to HSE06's gap, without excitons, local fields, phonons or spin–orbit coupling", "program": "dft", "known_error": "We have no test on magnets, and in our tests on 54 other crystals with direct gaps over 1.2 eV, it missed the refractive index measured below the gap by 3% on average."}, "notes": ["HSE06 can hold up moments and open a false gap in a compound that is really a metal, as many with one d electron or a mixed valence are.", "The onsets share the error of HSE06's gap. In our tests on seven magnetic oxides of Ti or V, HSE06's gap was 0.9 to 2.2 eV wider than the measured one.", "The remaining notes are on the crystal's structure and ground state.", "r²SCAN+U can choose the wrong magnetic order, or give one to a crystal that really has none.", "A U can give moments to a compound with one d electron that really has none, as it does the metal SrVO₃, and VO₂, whose ions really pair."], "caution": "Some of these results are doubtful; see the notes after them.", "structure": {"cell": {"a": 9.473, "b": 3.617, "c": 6.552, "beta": 115.88}, "sites": [["Sc", "2a", 0, 0, 0], ["V", "2a", 0.1463, 0, 0.6026], ["V", "2a", 0.7835, 0, 0.3406], ["O", "2a", 0.2289, 0, 0.3635], ["O", "2a", 0.304, 0, 0.8501], ["O", "2a", 0.6087, 0, 0.0609], ["O", "2a", 0.6545, 0, 0.5391], ["O", "2a", 0.9271, 0, 0.2522], ["O", "2a", 0.9847, 0, 0.6646]], "relaxed_in": "r²SCAN+U (U = 1 eV on V)", "starting_structure": "a calculated one from the Alexandria database"}, "values": {"refractive_index_at_long_wavelengths": 2.3, "electronic_permittivity": 5.3, "refractive_index_at_589_nm": 2.47, "refractive_index_at_589_nm_by_polarisation": {"at 9° from c": 2.28, "along b": 2.47, "nearly perpendicular to the bc plane": 2.65}, "birefringence_at_long_wavelengths": 0.214, "birefringence_at_589_nm": 0.37, "abbe_number": null, "onset_of_direct_absorption_at_1_per_μm_eV": 2.39, "onset_above_band_gap_eV": 0.01, "onset_of_direct_absorption_at_10_per_μm_eV": 2.52, "direct_absorption_at_589_nm_per_μm": 0, "efficiency_of_an_ideal_solar_cell_0.5_μm_thick_by_direct_absorption_percent": 13.5}, "ground_state": {"method": "r²SCAN+U", "program": "dft", "energy_above_hull_meV_per_atom": 52, "magnetic_order": "antiferromagnetic"}, "notes_on_the_results": {"notes": ["Every transition is moved up by 1.39 eV, which makes the least direct gap 2.39 eV, as in HSE06. That is also its band gap, to within 0.02 eV.", "The transition across r²SCAN+U's least direct gap is weak: its Kane energy 2|p|²/m is 0.03 eV, as a mean over polarisations. No transition at that point up to 3.0 eV higher has a mean Kane energy of 1 eV.", "Some polarisation reaches 1 per μm at 2.39 eV, and at 2.52 eV all of them do, a spread of 0.13 eV. The first polarisation lies nearly perpendicular to the bc plane and the last at 3° from c, 89° apart.", "Up to 9 eV, the mean ε₂, smoothed, has peaks of 2.2 at 2.6 eV, 6.2 at 5.1 eV, 5.8 at 5.8 eV and 7.5 at 8.6 eV.", "The mean index rises by 0.3294 from 656 to 486 nm, for an Abbe number of 4.5, which doesn't count, since the crystal absorbs at or near those wavelengths.", "Sunlight (AM1.5G) offers 7.8 mA/cm² above the band gap of 2.38 eV, of which a film 500 nm thick on a mirror, with no reflection at its front, absorbs 7.1. With only the radiative loss of a perfect absorber with that gap, a film's efficiency would be 13.5%. That is as uncertain as the absorption near the edge.", "The shift exceeds the gap that it corrects, so the strength of the absorption near the edge is uncertain. Where that absorption is strong, the index is uncertain too, even at long wavelengths. In a magnet one shift for all transitions is crude, and those within an ion's own shell, which colour many such crystals, are missing."]}, "run_times": {"this_property": ["HSE06 single point with band energies (18 atoms, 48 k-points, bands at 8 k-points, spin-polarised): 69 s on 16 vCPUs (AMD EPYC).", "r²SCAN+U single point with independent-particle optics, 2 runs (18 atoms, 200 k-points, spin-polarised): 62 s (1 k-point for the optics, 53 empty bands) and 22 min (78 empty bands) on 16 vCPUs (AMD EPYC).", "Together these used 6.5 vCPU-hours."]}}